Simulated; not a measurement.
{"formula": "Y2FeIr2", "space_group": "Immm", "property": "orbital make-up of the electronic states", "method": {"name": "r²SCAN, with Löwdin's projections of the states", "program": "our DFT code", "known_error": "In our tests on 61 crystals, our DFT code and VASP agreed within 0.05 eV on a centre and 1 point on a share nine times in ten, but another choice of orbitals often changes a share by 10 to 60% of itself, and typically moves a centre by 0.1 eV, or by 0.3 for an early metal's d and 0.7 for a metal's p."}, "notes": ["Our DFT code projects the states on free atoms' orbitals, made orthogonal by Löwdin's method, and our own script averages over energy, so counts and shares are approximate.", "A shell's centre is the mean energy of the middle 80% of its filled states, over all its element's atoms, and its marks are the means around their 10% and 90% points. Its count includes its share of the bonds, so a formally empty shell has one too.", "Energies are from the Fermi level, and states are counted down to −12 eV, or −17 for Y 4d. A shell may have gaps between its marks, so its centre is a mean and needn't be a level. Weight in a distant band can pull a mark far out, and the centre too.", "Densities of states are of both spins, and are converged to about 5%, except beside narrow peaks and in dips. Those at the Fermi level are averaged over about 0.1 eV, so beside a steep edge they take in its tail.", "The rest of the states lies in shells that aren't named, such as most elements' outer s, or in no orbital, as between the atoms. Most metals' empty p shells aren't projected on, so their neighbours' counts and shares take in part of that weight.", "The d shell of Y is wide enough to take in part of the neighbours' states, so its weight in the filled states and at the Fermi level can be too high.", "These states are calculated without spin–orbit coupling, which would split Ir 5d.", "The remaining notes are on the crystal's structure and ground state.", "r²SCAN puts the magnetic metals Cr, Fe and Co too low in energy beside many of their compounds, so one that has been made can seem unstable, most of all where that element is among its competing phases.", "r²SCAN can give a metal moments that are too large, or that the real one lacks, and can choose the wrong order."], "caution": "The crystal's structure or ground state is in some doubt; see the notes after the results.", "values": {"filled_shells": {"Y 4d": {"electrons_per_atom": 2.0, "centre_eV": -2.7, "lower_mark_eV": -4.7, "upper_mark_eV": -0.5}, "Fe 3d": {"electrons_per_atom": 6.5, "centre_eV": -3.13, "lower_mark_eV": -4.7, "upper_mark_eV": -0.9}, "Ir 5d": {"electrons_per_atom": 8.1, "centre_eV": -2.85, "lower_mark_eV": -4.4, "upper_mark_eV": -1.3}}, "states_at_the_fermi_level_per_eV_per_atom": 0.6, "mean_states_per_eV_per_atom_in_ranges_from_the_fermi_level": {"−1.5 to 0 eV": 0.75, "−0.3 to 0 eV": 0.59, "0 to 0.3 eV": 0.58, "0 to 1.5 eV": 0.81}, "shares_at_the_fermi_level_percent": {"Y 4d": 37, "Ir 5d": 21, "Fe 3d": 19, "the rest": 23}, "states_at_the_fermi_level_per_eV_per_atom_of_its_element": {"Y 4d": 0.56, "Fe 3d": 0.57, "Ir 5d": 0.31}}, "structure": {"cell": {"a": 4.06, "b": 5.721, "c": 8.515}, "sites": [["Y", "4i", 0, 0, 0.296], ["Fe", "2b", 0, 0.5, 0.5], ["Ir", "4g", 0, 0.2646, 0]], "relaxed_in": "r²SCAN", "starting_structure": "a calculated one from the Alexandria database"}, "ground_state": {"method": "r²SCAN", "program": "our DFT code", "energy_above_hull_meV_per_atom": 2, "magnetic_order": "antiferromagnetic"}, "notes_on_the_results": {"notes": ["Within 1.5 eV of the Fermi level the density of states, per eV and atom and averaged over about 0.1 eV, is highest (1.30) at −1.25 eV. It stays above half of that from −1.48 to −0.78 eV. Within 1.5 eV of the Fermi level it is lowest (0.48) at −0.50 eV.", "The remaining notes are on the crystal's structure and ground state.", "In its magnetic order, a distortion strains the crystal by up to 0.2%, which is averaged out in the structure that is given."]}, "run_times": {"this_property": ["Our DFT code, r²SCAN single point with density of states (10 atoms, 10×10×10 k-mesh, 18×18×18 k-mesh for the density of states, spin-polarised): 5.2 min on 16 vCPUs (AMD EPYC)."]}}